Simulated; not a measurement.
{"formula": "RbFeAs2O7", "space_group": "P-1", "property": "orbital make-up of the electronic states", "method": {"name": "r²SCAN+U (U = 2.5 eV on Fe), with Löwdin's projections of the states", "program": "our DFT code", "known_error": "In our tests on eleven compounds of Cr to Ni, VASP's U, which acts on other orbitals than our DFT code's, gave the d states 1 to 9 points more of the valence edge, in one made the lowest empty state another band's, and moved the d states' centre up by up to 0.4 eV and the anion's p down by up to 0.6 in the five where those were compared, while another choice of orbitals often changes a share by 10 to 60% of itself."}, "notes": ["Our DFT code projects the states on free atoms' orbitals, made orthogonal by Löwdin's method, and our own script averages over energy, so counts and shares are approximate.", "A shell's centre is the mean energy of the middle 80% of its filled states, over all its element's atoms, and its marks are the means around their 10% and 90% points. Its count includes its share of the bonds, so a formally empty shell has one too.", "What a shell has below the lowest energy that is counted, as in the 2s bands of N, O and F, is left out, so its count can be short.", "Energies are from the valence-band top, and states are counted down to −12 eV, or −17 for Rb 4p and As 4s. A shell may have gaps between its marks, so its centre is a mean and needn't be a level. Weight in a distant band can pull a mark far out, and the centre too.", "The U lowers the filled states of the shell that it acts on and raises the empty ones, so these figures depend on its size.", "The shares of the highest filled and the lowest empty state are means over any states that are degenerate with them. Those within 0.3 eV can differ, since a flatter band nearby can outweigh that state.", "The rest of the states lies in shells that aren't named, such as most elements' outer s, or in no orbital, as between the atoms. Most metals' empty p shells aren't projected on, so their neighbours' counts and shares take in part of that weight.", "These states are calculated without spin–orbit coupling, which would split Rb 4p.", "The remaining notes are on the crystal's structure and ground state.", "In our tests on oxides, the gap in r²SCAN with a U missed measured ones by 0.5 eV on average, and was about as often too wide as too narrow.", "r²SCAN+U can choose the wrong magnetic order, or give one to a crystal that really has none."], "structure": {"cell": {"a": 6.437, "b": 6.524, "c": 8.366, "alpha": 96.18, "beta": 103.36, "gamma": 103.98}, "sites": [["Rb", "1a", 0, 0, 0], ["Rb", "1b", 0, 0, 0.5], ["Fe", "2i", 0.3766, 0.6894, 0.2259], ["As", "2i", 0.1763, 0.4697, 0.8111], ["As", "2i", 0.4876, 0.2456, 0.3343], ["O", "2i", 0.0845, 0.6806, 0.2754], ["O", "2i", 0.2156, 0.647, 0.9809], ["O", "2i", 0.2344, 0.6214, 0.6544], ["O", "2i", 0.3207, 0.3733, 0.226], ["O", "2i", 0.3308, 0.296, 0.8258], ["O", "2i", 0.4323, 1.0024, 0.2229], ["O", "2i", 0.461, 0.2436, 0.5274]], "relaxed_in": "r²SCAN+U (U = 2.5 eV on Fe)", "starting_structure": "a guess, made by putting other elements into another crystal's structure, and relaxing or resizing it with learned potentials"}, "values": {"filled_shells": {"Rb 4p": {"electrons_per_atom": 6.0, "centre_eV": -8.41, "lower_mark_eV": -8.7, "upper_mark_eV": -8.0}, "Fe 3d": {"electrons_per_atom": 5.6, "centre_eV": -5.43, "lower_mark_eV": -7.0, "upper_mark_eV": -1.6}, "As 4s": {"electrons_per_atom": 0.5, "centre_eV": -8.68, "lower_mark_eV": -9.6, "upper_mark_eV": -5.8}, "As 4p": {"electrons_per_atom": 1.2, "centre_eV": -4.66, "lower_mark_eV": -7.1, "upper_mark_eV": -2.0}, "O 2p": {"electrons_per_atom": 5.0, "centre_eV": -2.33, "lower_mark_eV": -6.2, "upper_mark_eV": -0.5}}, "shares_within_0.3_eV_of_the_valence_band_top_percent": {"O 2p": 89, "Fe 3d": 8, "the rest": 2}, "shares_within_0.3_eV_of_the_conduction_band_bottom_percent": {"Fe 3d": 89, "O 2p": 7, "As 4p": 1, "As 4s": 1, "the rest": 1}, "shares_of_the_highest_filled_state_percent": {"O 2p": 89, "Fe 3d": 9, "the rest": 2}, "shares_of_the_lowest_empty_state_percent": {"Fe 3d": 90, "O 2p": 6, "As 4p": 2, "As 4s": 2, "the rest": 2}}, "ground_state": {"method": "r²SCAN+U", "program": "our DFT code", "energy_above_hull_meV_per_atom": 0, "magnetic_order": "antiferromagnetic"}, "notes_on_the_results": {"notes": ["The highest energy at which Rb 4p holds most of the states is −8.04 eV, with no empty range between that and the next filled states."]}, "run_times": {"this_property": ["Our DFT code, r²SCAN+U single point with density of states (44 atoms, 36 k-points, 7×7×7 k-mesh for the density of states, spin-polarised): 15 min on 16 vCPUs (Intel Xeon)."]}}